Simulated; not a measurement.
{"formula": "Co3B7O13I", "space_group": "R3c", "property": "a calculation that gave no result", "of": {"calculation": "magnetocrystalline anisotropy", "settings": {"functional": "r2SCAN", "self-consistent": false}}, "method": {"name": "magnetocrystalline anisotropy, for the crystal as relaxed in r²SCAN+U (U = 2.3 eV on Co)", "program": "dft"}, "notes": ["The remaining notes are on the crystal's structure and ground state.", "In our tests on oxides, the gap in r²SCAN with a U missed measured ones by 0.5 eV on average, and was about as often too wide as too narrow.", "With spin–orbit coupling a gap in r²SCAN+U is usually too narrow, so it needn't be nearer the real one than the gap without.", "r²SCAN+U can choose the wrong magnetic order, or give one to a crystal that really has none.", "With a U, an order of the d orbitals can distort a crystal far more than it really does."], "caution": "The crystal's structure or ground state is in some doubt; see the notes after the results.", "structure": {"cell": {"a": 8.583, "c": 21.198}, "sites": [["Co", "18b", 0.0236, 0.5106, 0], ["B", "6a", 0, 0, 0.1014], ["B", "18b", 0.0026, 0.501, 0.2528], ["B", "18b", 0.1015, 0.2042, 0.4754], ["O", "6a", 0, 0, 0.4932], ["O", "18b", 0.0008, 0.1601, 0.6059], ["O", "18b", 0.0225, 0.2188, 0.9163], ["O", "18b", 0.0248, 0.4378, 0.6915], ["O", "18b", 0.0728, 0.3761, 0.134], ["I", "6a", 0, 0, 0.2573]], "relaxed_in": "r²SCAN+U (U = 2.3 eV on Co)", "starting_structure": "a measured one from the Crystallography Open Database"}, "ground_state": {"method": "r²SCAN+U", "program": "dft", "energy_above_hull_meV_per_atom": 0, "magnetic_order": "antiferromagnetic"}, "notes_on_the_results": {"notes": ["The anisotropy is not settled, since the spins' response to spin–orbit coupling comes out unstable. An unstable response may be the method's fault, or the calculated collinear order may be no minimum.", "The remaining notes are on the crystal's structure and ground state.", "The crystal's relaxation began in space group F-43c with 48 atoms in the primitive cell, and didn't keep that symmetry.", "The ground state's band edges weren't searched for again with spin–orbit coupling, so its gap with that may be too wide."]}, "run_times": {"this_calculation": ["r²SCAN single point with force-theorem magnetic anisotropy, stopped by an error, 3 runs (48 atoms, 3×3×3 k-mesh, spin-polarised): 4.9 to 8.3 min each on 16 vCPUs (AMD EPYC), summing to 21 min."]}}